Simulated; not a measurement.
{"title": "On HfF₄(100), AlCl(CH₃)₂ hands one CH₃ to one Hf atom that has 1 already, and leaves with one of the surface's halogen atoms", "sort": "barrier of a ligand exchange", "process": "A model of a step in thermal atomic layer etching. Materials and reagents are varied systematically, so this pair needn't be a known or workable etch.", "equation": "F* + AlCl(CH₃)₂ → CH₃* + AlFCl(CH₃)", "notation": "A star marks what is bound to the surface. Each gas is the one written molecule, though some would condense or form dimers, as those of Al and Ga do strongly.", "surface": "HfF₄(100). The reacting atom is one of the top Hf atoms, chosen for its low coordination. Before any exchange it has 6 F as neighbours, of which 1 F is terminal. Only paths that hand the ligand to that atom were searched. It already carries 1 CH₃ in place of as many of the surface's F, in the lowest form that a search with the potential and DFT's relaxations found.", "series": [{"series": "On fluorides and fluorinated surfaces, AlCl(CH₃)₂ hands one CH₃ to a metal atom that has 1 already, and leaves with one of the surface's halogen atoms", "what_changes": "the surface", "here": "HfF₄(100)"}, {"series": "On HfF₄(100), AlCl(CH₃)₂ hands one CH₃ after another to one Hf atom", "what_changes": "the number that the atom has already", "here": 1}], "method": {"slab": "The slab was cut from the crystal, at r²SCAN+rVV10's lattice, as a stoichiometric and nonpolar one whose ending the learned potential PET-MAD chose. Both its sides were relaxed in r²SCAN+rVV10 before its lowest atoms were held. For this record DFT relaxed all but the 54 held atoms of the slab's 163 (Hf₃₂CH₃F₁₂₇), in a periodic cell of 12.51 by 12.51 Å at 104° (1.52 nm²) that is 30 Å high.", "dft": "Plane-wave PAW DFT, with a cutoff of 570 eV (around which the plane waves fade out), the Γ point alone, Gaussian smearing of 0.02 eV and a dipole correction. Each gas is one molecule in a box, at the same cutoff. Structures were converged on r²SCAN+rVV10's own forces, to 0.03 eV/Å unless a doubt says otherwise, by our optimiser, in which a learned potential only chooses the next point. Each energy is then a single point with a search for lower electronic states, magnetic ones included. The values in HSE06-D3(BJ), rev-vdW-DF2, RPBE and ωB97M-V are such single points on r²SCAN+rVV10's structures, and not those methods' own minima or saddles. RPBE has no dispersion term, so can put a state that dispersion binds, as it does a large adsorbed molecule, far too high.", "search": "Paths were searched with the potential PET-MAD (PET-MAD-S 1.6, learned from r²SCAN without spin), with D3(BJ) added. From 32 choices of reacting atoms it relaxed 297 poses with the bonds half made, tried to climb from 50 of them to saddles, and drove the bonds from 30 other starts, and found 35 paths, repeats included. The choices were of these sorts: Al goes to a terminal F that isn't bonded to that Hf atom; Al goes to a bridging F of the same Hf atom; Al goes to a bridging F that isn't bonded to that Hf atom. 3 of the lowest paths were then tried in the DFT run that was kept. A path, or another reaction altogether, may exist. Where a path's products lie above its saddle, it was ranked mostly by their energy in the potential.", "warnings": "The optimiser's points go through the program's interface for dynamics, which can warn of a trajectory's energy whenever the search jumps to an unrelated structure. A real change of electronic state at a given structure shows against its single point, and is then listed as a doubt."}, "known_errors": ["This sort missed our check against the temperatures at which chlorosilanes begin to exchange Cl for F on fluoride powders, which tests only an order. Over 14 cases, the path's highest point over the free reagent in r²SCAN+rVV10 put 16 of 22 like pairs (73%) in the measured order, where the mark was 75% and chance gives 50%. No other reagent or sort of surface was tested. Si(CH₃)₄, which doesn't react, lay above SiCl₄ on 5 of the 5 fluorides that have both values, where the mark was 5 of 6. No single step's measured barrier was found.", "A search with twice the effort and another seed led DFT to a highest saddle or a product over 0.1 eV lower in 8 of 28 repeated cases (by up to 1.19 eV), and to another sort of outcome in 3. On bare oxides alone, it found a lower one in 4 of 7. A finer k-mesh changed 14 cases' energies by 0.003 eV on average (0.4% of their mean size), and by at most 0.01.", "Molecules and crystals passed our check of the changes between like cases, against measured or tabulated enthalpies, which include the vibrations that these energies lack. r²SCAN+rVV10's mean errors, with their shares of the enthalpies' mean size, were 0.17 eV (5%) for 19 sublimations of halides, 0.10 eV (9%) for 13 gaseous dimers and adducts, 0.31 eV (33%) for 9 gas reactions that each exchange two to four F for Cl (half of it from InF₃ alone) and 0.33 eV (35%) for 4 reactions that form gaseous acetylacetonates. In the first two groups its values mostly lie above the enthalpies. On r²SCAN+rVV10's structures the four shares were 4, 8, 50 and 52% in HSE06-D3(BJ); 11, 10, 39 and 46% in rev-vdW-DF2; 43, 42, 41 and 53% in RPBE; 4, 5, 35 and 24% in ωB97M-V.", "Energies are electronic ones, extrapolated to no smearing, with no zero-point, thermal or entropy terms and no spin–orbit coupling. They hold for this slab and coverage, and the slab's size wasn't varied for this case.", "No deeper bound state was searched for in this case."], "doubts": ["Some of these results are doubtful; see the notes after them."], "reacting_bonds": {"where_the_product's_search_began": "Al goes to a bridging F of the same Hf atom", "bonds_to_form": ["C170–Hf30", "Al164–F128"], "bonds_to_break": ["Al164–C170"], "bonds_free_to_break_or_stay": ["F128–Hf21", "F128–Hf30"]}, "outcome": "No path for this step was found, so the barrier is unknown. The search ended thus: “The search hadn't ended after 540 DFT calculations.” The product is the lowest that a separate search with the potential found, relaxed by DFT.", "values": [{"quantity": "barrier", "definition": "No path was found.", "eV": null}, {"quantity": "adsorption energy", "definition": "The energy of the adsorbed complex less that of the reactants apart. It's negative where the gas binds. That state is a chemically bound adduct, with Al164–F142 formed. Only places near the reacting sites were searched.", "eV": {"r²SCAN+rVV10": -1.83, "HSE06-D3(BJ)": -1.72, "rev-vdW-DF2": -1.43, "RPBE": -0.25, "ωB97M-V": -1.79}, "agreement": "The slab's 4 methods with dispersion agree on the sign, and span 0.40 eV, or 22% of r²SCAN+rVV10's value. RPBE, without dispersion, has the same sign as r²SCAN+rVV10."}, {"quantity": "reaction energy", "definition": "The energy of the products apart less that of the reactants apart. It's negative where the step releases energy.", "eV": {"r²SCAN+rVV10": 0.93, "HSE06-D3(BJ)": 0.93, "rev-vdW-DF2": 0.94, "RPBE": 1.18, "ωB97M-V": 0.9}, "agreement": "The slab's 4 methods with dispersion agree on the sign, and span 0.04 eV, or 4% of r²SCAN+rVV10's value. RPBE, without dispersion, has the same sign as r²SCAN+rVV10."}, {"quantity": "reaction energy once the surface has settled", "definition": "The same equation's energy, with the surface after in the lowest form that a separate search found for the ligand on that atom. It was relaxed by DFT, at a cutoff of 570 eV throughout, and no path to it was calculated. This record's doubts don't cover that form. With 2 CH₃, a form with a ligand on a neighbouring atom may lie lower.", "eV": {"r²SCAN+rVV10": 0.61, "rev-vdW-DF2": 0.61, "RPBE": 0.8, "HSE06-D3(BJ)": 0.61, "ωB97M-V": 0.57}, "agreement": "The slab's 4 methods with dispersion agree on the sign, and span 0.04 eV, or 7% of r²SCAN+rVV10's value. RPBE, without dispersion, has the same sign as r²SCAN+rVV10."}], "notes": ["DFT also converged a saddle of a proposed path, at -1.04 eV from the reactants apart, which isn't on the path that is given."], "states": {"about": "All of these are r²SCAN+rVV10's, unless a key names another method. An atom's number is its place in the cell, and a bonded neighbour is any atom within about 1.3 times the sum of the covalent radii, which at a saddle can be a mere contact. Energies count from the surface before the step, with any arriving gas far away. Stiff vibrations are the harmonic ones above 1300 cm⁻¹, of the atoms around the reacting bonds alone. A slab's gap and edges are those of the whole thin slab at its k-points, surface states and underside included, so they aren't the material's own. Where a molecule has no bound empty level, its LUMO is a state of its box. The dipole is the whole cell's, and is positive where its positive end is on top.", "in_order": [{"state": "the surface before the step", "is": "a minimum", "lengths_Å": {"F128–Hf21": 2.21, "F128–Hf30": 2.01}, "bonded_neighbours_Å": {"Hf21": "F141 1.88, F142 1.91, F114 2.10, F111 2.12, F127 2.15, F110 2.19, F128 2.21", "Hf30": "F128 2.01, F134 2.01, F117 2.04, F139 2.04, F109 2.17, C160 2.16", "F128": "Hf30 2.01, Hf21 2.21"}, "bader_charges_e": {"Hf21": 2.91, "Hf30": 2.78, "F128": -0.75}, "gap_eV": {"r²SCAN+rVV10": 3.46, "HSE06-D3(BJ)": 4.56}, "band_edges_from_the_vacuum_eV": {"r²SCAN+rVV10": {"highest_filled": -8.0, "lowest_empty": -4.54}, "HSE06-D3(BJ)": {"highest_filled": -8.69, "lowest_empty": -4.13}}, "dipole_e_Å": 0.2}, {"state": "the arriving gas", "is": "a molecule of AlC₂H₆Cl", "lengths_Å": {"Al164–C170": 1.94}, "stiff_vibrations_per_cm": [1443, 1444, 3019, 3086, 3107], "bonded_neighbours_Å": {"Al164": "C170 1.94, C166 1.94, Cl165 2.11", "C170": "H171 1.09, H172 1.09, H173 1.09, Al164 1.94"}, "bader_charges_e": {"Al164": 2.36, "C170": -0.77}, "homo_lumo_gap_eV": {"r²SCAN+rVV10": 5.82, "HSE06-D3(BJ)": 6.49}}, {"state": "the adsorbed complex", "is": "a minimum off the path, the lowest that was found with the gas whole, which may lie at another site", "energy_eV": -1.83, "lengths_Å": {"Al164–C170": 1.93, "Al164–F142": 1.83, "Cl165–Hf25": 2.53}, "stiff_vibrations_per_cm": [1435, 1445, 3019, 3086, 3110], "bonded_neighbours_Å": {"Hf25": "F143 1.88, F116 2.05, F119 2.07, F133 2.07, F110 2.10, F124 2.15, Cl165 2.53", "F142": "Al164 1.83, Hf21 2.09", "Al164": "F142 1.83, C166 1.93, C170 1.93, Cl165 2.34", "Cl165": "Al164 2.34, Hf25 2.53", "C170": "H172 1.09, H173 1.09, H171 1.09, Al164 1.93"}, "bader_charges_e": {"Hf25": 2.88, "F142": -0.84, "Al164": 2.42, "Cl165": -0.74, "C170": -0.77, "sum over the atoms from the gas": 0.19}, "gap_eV": {"r²SCAN+rVV10": 2.77, "HSE06-D3(BJ)": 3.83}, "dipole_e_Å": 0.37, "other_bonds_since_the_reactants": "Hf25–Cl165 and F142–Al164 formed"}, {"state": "the surface after the step", "is": "a minimum", "lengths_Å": {"C170–Hf30": 2.23}, "stiff_vibrations_per_cm": [1428, 1447, 2981, 3041, 3081], "bonded_neighbours_Å": {"Hf21": "F141 1.87, F142 1.99, F114 2.01, F111 2.02, F127 2.07, F110 2.09", "Hf30": "F117 2.08, F134 2.15, F139 2.19, F109 2.24, F142 2.28, C160 2.17, C170 2.23", "C170": "H171 1.09, H173 1.10, H172 1.10, Hf30 2.23"}, "bader_charges_e": {"Hf21": 2.91, "Hf30": 2.66, "C170": -0.49}, "gap_eV": {"r²SCAN+rVV10": 2.76, "HSE06-D3(BJ)": 3.82}, "band_edges_from_the_vacuum_eV": {"r²SCAN+rVV10": {"highest_filled": -7.28, "lowest_empty": -4.52}, "HSE06-D3(BJ)": {"highest_filled": -7.93, "lowest_empty": -4.11}}, "dipole_e_Å": 0.22, "other_bonds_since_the_reactants": "Hf30–F142 formed"}, {"state": "the leaving gas", "is": "a molecule of AlCH₃ClF", "lengths_Å": {"Al164–F128": 1.64}, "bonded_neighbours_Å": {"F128": "Al164 1.64", "Al164": "F128 1.64, C166 1.92, Cl165 2.09"}, "bader_charges_e": {"F128": -0.89, "Al164": 2.44}, "homo_lumo_gap_eV": {"r²SCAN+rVV10": 6.89, "HSE06-D3(BJ)": 7.4}}]}, "structures": {"about": "Positions in Å of the reacting groups and the atoms that hold them, with the vacuum along +z. The minima and saddles are r²SCAN+rVV10's. The slab is periodic in its plane, so two bonded atoms may be printed a cell apart.", "the surface before the step": "Hf21 7.61 8.75 17.87; Hf30 4.18 6.53 17.85; F109 5.46 5.90 16.22; F110 8.79 10.58 18.15; F111 9.56 8.50 17.07; F114 7.51 7.25 16.39; F117 4.06 4.51 18.13; F127 7.02 9.75 16.06; F128 5.94 7.37 18.33; F134 3.65 8.35 17.19; F139 2.77 6.09 16.44; F141 8.33 7.99 19.43; F142 6.29 9.95 18.54; C160 3.24 6.75 19.78", "the surface after the step": "Hf21 7.71 8.70 17.78; Hf30 4.31 6.49 17.97; F109 5.46 6.10 16.09; F110 8.46 10.60 18.21; F111 9.61 8.52 17.13; F114 7.62 7.25 16.38; F117 3.71 4.51 18.19; F127 6.92 9.85 16.25; F134 3.57 8.32 17.12; F139 2.87 6.01 16.38; F141 8.15 8.18 19.52; F142 5.80 8.21 18.11; C160 3.16 7.00 19.74; C170 6.12 5.67 18.97; H171 6.01 4.62 19.26; H172 7.08 5.73 18.43; H173 6.28 6.23 19.90"}, "notes_on_the_results": {"doubts": ["The given product leaves the surface 0.32 eV above its lowest form, so its reaction energy, and any rise to its products, overstate what the exchange has to cost."]}, "run_times": ["search for low forms with the learned potential PET-MAD and D3(BJ), 2 runs (163 to 166 atoms): 2,060 to 3,902 s each on 16 vCPUs (AMD EPYC, Intel Xeon).", "r²SCAN+rVV10 relaxation, with the learned potential PET-MAD choosing the steps, 16 runs (160 to 173 atoms): 63 to 458 s each on 16 vCPUs (AMD EPYC, AMD EPYC 9755, Intel Xeon, Intel Xeon 6975P-C).", "r²SCAN+rVV10 single point, with a search for lower electronic states, 16 runs (160 to 173 atoms): 182 to 379 s each on 16 vCPUs (AMD EPYC, AMD EPYC 9755, Intel Xeon, Intel Xeon 6975P-C).", "search for a molecule's low forms with the learned potential OrbMol-v2, 2 runs (7 to 10 atoms): 16 to 21 s each on 8 vCPUs (AMD EPYC).", "search for the step's paths with the learned potential PET-MAD and D3(BJ), 2 runs (173 atoms): 14,241 to 17,628 s each on 16 vCPUs (AMD EPYC, Intel Xeon).", "r²SCAN+rVV10 relaxation of a molecule in the DFT code, with the learned potential PET-MAD choosing the steps, 3 runs (7 to 10 atoms): 19 to 35 s each on 8 vCPUs (AMD EPYC).", "r²SCAN+rVV10 single point of a molecule in the DFT code, with a search for lower electronic states, 5 runs (7 to 10 atoms): 25 to 79 s each on 8 vCPUs (AMD EPYC, Intel Xeon).", "r²SCAN+rVV10 search for saddles and their ends in the DFT code, with the learned potential PET-MAD choosing the steps, 2 runs (173 atoms): 3,387 to 15,251 s each on 16 vCPUs (AMD EPYC).", "search for the lowest product with the learned potential PET-MAD and D3(BJ) (173 atoms): 915 s on 16 vCPUs (AMD EPYC).", "rev-vdW-DF2 single point of a molecule in the DFT code, with a search for lower electronic states, 4 runs (7 to 10 atoms): 18 to 37 s each on 8 vCPUs (AMD EPYC, AMD EPYC 9755).", "RPBE single point of a molecule in the DFT code, with a search for lower electronic states, 4 runs (7 to 10 atoms): 11 to 24 s each on 8 vCPUs (AMD EPYC, AMD EPYC 9755).", "HSE06-D3(BJ) single point of a molecule in the DFT code, with a search for lower electronic states, 4 runs (7 to 10 atoms): 30 to 42 s each on 8 vCPUs (AMD EPYC, AMD EPYC 9755).", "ωB97M-V single point of a molecule in the DFT code, with a search for lower electronic states, 2 runs (7 to 10 atoms): 50 to 80 s each on 8 vCPUs (AMD EPYC, AMD EPYC 9755).", "rev-vdW-DF2 single point, with a search for lower electronic states, 7 runs (160 to 173 atoms): 76 to 406 s each on 16 vCPUs (AMD EPYC, AMD EPYC 9755, Intel Xeon, Intel Xeon 6975P-C).", "RPBE single point, with a search for lower electronic states, 7 runs (160 to 173 atoms): 57 to 248 s each on 16 vCPUs (AMD EPYC, AMD EPYC 9755, Intel Xeon).", "HSE06-D3(BJ) single point, with a search for lower electronic states, 4 runs (163 to 173 atoms): 26 to 36 s each on one H100.", "ωB97M-V single point, with a search for lower electronic states, 4 runs (163 to 173 atoms): 74 to 92 s each on one H100.", "r²SCAN+rVV10 force constants by finite differences in the DFT code, 4 runs (163 to 173 atoms): 664 to 3,271 s each on 16 vCPUs (AMD EPYC, AMD EPYC 9755, Intel Xeon 6975P-C).", "r²SCAN+rVV10 force constants by finite differences in the DFT code, 2 runs (7 to 10 atoms): 172 to 736 s each on 8 vCPUs (AMD EPYC 9755, Intel Xeon).", "HSE06-D3(BJ) single point, with a search for lower electronic states, 3 runs (160 to 166 atoms): 25 to 31 s each on one H200.", "ωB97M-V single point, with a search for lower electronic states, 3 runs (160 to 166 atoms): 72 to 97 s each on one H200.", "r²SCAN+rVV10 relaxation of a molecule in the DFT code, with the learned potential OrbMol-v2 choosing the steps, 2 runs (7 to 10 atoms): 19 to 20 s each on 16 vCPUs (AMD EPYC).", "a run of the DFT code that needed more memory, 2 runs (7 to 10 atoms): 33 to 47 s each on 8 vCPUs (AMD EPYC).", "ωB97M-V single point of a molecule in the DFT code, with a search for lower electronic states, 2 runs (7 to 10 atoms): 16 to 17 s each on one H200."]}